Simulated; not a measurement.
{"formula": "Ba2CaCu3F14", "space_group": "C2/c", "property": "orbital make-up of the electronic states", "method": {"name": "r²SCAN, with Löwdin's projections of the states", "program": "our DFT code", "known_error": "In our tests on 61 crystals, our DFT code and VASP agreed within 0.05 eV on a centre and 1 point on a share nine times in ten, but another choice of orbitals often changes a share by 10 to 60% of itself, and typically moves a centre by 0.1 eV, or by 0.3 for an early metal's d and 0.7 for a metal's p."}, "notes": ["Our DFT code projects the states on free atoms' orbitals, made orthogonal by Löwdin's method, and our own script averages over energy, so counts and shares are approximate.", "A shell's centre is the mean energy of the middle 80% of its filled states, over all its element's atoms, and its marks are the means around their 10% and 90% points. Its count includes its share of the bonds, so a formally empty shell has one too.", "What a shell has below the lowest energy that is counted, as in the 2s bands of N, O and F, is left out, so its count can be short.", "Energies are from the valence-band top, and states are counted down to −12 eV, or −17 for Ba 5p. A shell may have gaps between its marks, so its centre is a mean and needn't be a level. Weight in a distant band can pull a mark far out, and the centre too.", "The shares of the highest filled and the lowest empty state are means over any states that are degenerate with them. Those within 0.3 eV can differ, since a flatter band nearby can outweigh that state.", "The rest of the states lies in shells that aren't named, such as most elements' outer s, or in no orbital, as between the atoms. Most metals' empty p shells aren't projected on, so their neighbours' counts and shares take in part of that weight.", "The empty d shells of Ba and Ca are projected on for the shares, and not for the counts.", "The d shells of Ba and Ca are wide enough to take in part of the neighbours' states, so their weight in the filled states can be too high.", "These states are calculated without spin–orbit coupling, which would split Ba 5p.", "The remaining notes are on the crystal's structure and ground state.", "r²SCAN can choose the wrong magnetic order, or give one to a crystal that really has none."], "caution": "The crystal's structure or ground state is in some doubt; see the notes after the results.", "values": {"filled_shells": {"Ba 5p": {"electrons_per_atom": 6.0, "centre_eV": -10.42, "lower_mark_eV": -10.5, "upper_mark_eV": -9.5}, "Cu 3d": {"electrons_per_atom": 8.8, "centre_eV": -3.7, "lower_mark_eV": -6.2, "upper_mark_eV": -1.3}, "F 2p": {"electrons_per_atom": 5.7, "centre_eV": -3.52, "lower_mark_eV": -5.6, "upper_mark_eV": -2.1}}, "shares_within_0.3_eV_of_the_valence_band_top_percent": {"Cu 3d": 72, "F 2p": 24, "the rest": 3}, "shares_within_0.3_eV_of_the_conduction_band_bottom_percent": {"Cu 3d": 60, "F 2p": 37, "the rest": 2}, "shares_of_the_highest_filled_state_percent": {"Cu 3d": 72, "F 2p": 25, "the rest": 3}, "shares_of_the_lowest_empty_state_percent": {"Cu 3d": 60, "F 2p": 36, "the rest": 3}}, "structure": {"cell": {"a": 13.589, "b": 5.303, "c": 14.627, "beta": 92.18}, "sites": [["Ba", "8f", 0.1947, 0.4489, 0.1183], ["Ca", "4e", 0, 0.9211, 0.25], ["Cu", "4a", 0, 0, 0], ["Cu", "8f", 0.1182, 0.4831, 0.3765], ["F", "8f", 0.0118, 0.4421, 0.6591], ["F", "8f", 0.0593, 0.0514, 0.1158], ["F", "8f", 0.081, 0.2938, 0.4809], ["F", "8f", 0.128, 0.1979, 0.2978], ["F", "8f", 0.1191, 0.2215, 0.9526], ["F", "8f", 0.1602, 0.3037, 0.7792], ["F", "8f", 0.2513, 0.0601, 0.5815]], "relaxed_in": "r²SCAN", "starting_structure": "a calculated one from the Materials Project"}, "ground_state": {"method": "r²SCAN", "program": "our DFT code", "energy_above_hull_meV_per_atom": 0, "magnetic_order": "antiferromagnetic"}, "notes_on_the_results": {"notes": ["The highest energy at which Ba 5p holds most of the states is −10.29 eV, and the next band begins 3.30 eV above that.", "The remaining notes are on the crystal's structure and ground state.", "Without a U, the gap in r²SCAN of a compound with moments on an open d shell can be several times too narrow."]}, "run_times": {"this_property": ["Our DFT code, r²SCAN single point with density of states, 2 runs (80 atoms, 45 k-points, 192-point k-mesh for the density of states, spin-polarised): 28 min each on 16 vCPUs (AMD EPYC).", "Of these, the runs added for the analysis of the shells (methods run: r²SCAN) used 7.5 vCPU-hours.", "Of these, the runs added for the analysis of the band edges (methods run: r²SCAN) used 7.4 vCPU-hours.", "A calculation may also rest on runs that weren't added for it."]}}